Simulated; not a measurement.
{"formula": "Zn4MnTe4Se", "space_group": "I-4", "property": "lattice thermal conductivity", "of": {"temperature_K": 300}, "method": {"name": "the phonons' Boltzmann equation with three-phonon, four-phonon and isotope scattering but none by spins, and wave-like tunnelling between branches, on forces from r²SCAN+rVV10", "program": "The DFT code, phono3py 4.13 and FourPhonon 1.3, with our own scripts for the force constants", "known_error": "In our test of r²SCAN near 300 K on 44 crystals that are bonded in three dimensions, it lay typically 13% above single crystals' measured values and 50% above polycrystals', and one in ten was off by a factor of 2. None of those was a metal or a magnet, or held hydrogen."}, "notes": ["Te and Se are ordered here on sites with like surroundings, over which a real sample may mix them at random. The conductivity is the ordered model's. Scattering by disorder is left out, so the disordered alloy's may be several times lower, above all where it mixes unlike masses.", "The conductivity is a mean over directions, for the perfect lattice as it is at 0 K, whether or not that survives to this temperature.", "The force constants were fitted to the forces in 70 randomly displaced supercells, with Born charges found by perturbation theory with PBEsol+U, on the crystal as relaxed in that, with a U of 3.9 eV on Mn.", "The forces are those of the antiferromagnetic state that was calculated, at 0 K. Heat that the spins carry is left out, and so is their scattering of phonons. That scattering would lower the lattice's part, above all where the spins are disordered. In our test at 300 K, MnF₂, MnO and MnTe, and NiO and Fe₂O₃ with a U, came out at 0.7 to 1.4 times their measured conductivities, but Cr₂O₃ at 3.4 times.", "The strongest bonds set the cubic forces' share, which says little of a loosely held atom.", "The carriers' medians are weighted by the heat that each mode carries, and that of the free path needn't be the product of the other two. These medians follow whichever modes still carry the heat, so more scattering can raise them.", "Branches are counted from the lowest at each wavevector.", "The phonons' mesh has 882 wavevectors, and a listed mode's share of the heat is that of all its equivalent wavevectors together. The modes nearest Γ also stand for the longer waves that the mesh misses, so their shares, and those of the lowest frequencies, depend on the mesh.", "Tunnelling between branches is in the conductivity, and is left out of the shares of the heat and of the medians.", "The grains' walls are taken to scatter every phonon. The values by axis within one grain include tunnelling.", "The heat capacity and the diffusivity too are the vibrations' alone.", "Wavevectors q are in the reciprocal axes of the conventional cell.", "The values leave out spin–orbit coupling.", "The remaining notes are on the crystal's structure and ground state.", "Without a U, the gap in r²SCAN+rVV10 of a compound with moments on an open d shell can be several times too narrow.", "With spin–orbit coupling a gap in r²SCAN+rVV10 is usually too narrow, so it needn't be nearer the real one than the gap without.", "r²SCAN+rVV10 can choose the wrong magnetic order, or give one to a crystal that really has none."], "caution": "The crystal's structure or ground state is in some doubt; see the notes after the results.", "values": {"conductivity_W_per_m_K": 8.8, "conductivity_by_axis_W_per_m_K": {"a": 8.9, "b": 8.9, "c": 8.5}, "isotopically_pure_conductivity_W_per_m_K": 9.0, "conductivity_in_100_nm_grains_W_per_m_K": 3.5, "conductivity_by_axis_within_one_100_nm_grain_W_per_m_K": {"a": 3.6, "b": 3.6, "c": 3.5}, "frequency_below_which_heat_is_carried_in_100_nm_grains_cm-1": {"50%": 45, "90%": 93}, "percent_of_heat_by_the_lowest_three_branches_in_100_nm_grains": 57, "lattice_thermal_diffusivity_mm2_per_s": 6.1, "isochoric_heat_capacity_MJ_per_m3_K": 1.45, "heat_carriers": {"median_free_path_nm": 210, "median_speed_km_per_s": 2.1, "median_lifetime_ps": 93, "percent_of_heat_capacity_that_carries_half_the_heat": 0.62}, "frequency_below_which_heat_is_carried_cm-1": {"50%": 29, "90%": 74}, "percent_of_heat_by_frequency_cm-1": {"0 to 10": 3, "10 to 20": 28, "20 to 30": 21, "30 to 40": 18, "40 to 50": 10, "50 to 60": 4, "60 to 70": 4, "70 to 80": 3, "80 to 90": 3, "90 to 100": 2, "over 100": 3}, "percent_of_heat_by_branch": {"1": 31, "2": 26, "3": 23, "4": 2, "5": 1, "6": 1, "7 to 30": 16}, "modes_that_carry_the_most_heat": [{"branch": 3, "at": "q = (1/7, 0, 0)", "equivalent_wavevectors": 4, "frequency_cm-1": 19, "speed_km_per_s": 3.8, "lifetime_ps": 300, "percent_of_heat": 5.5}, {"branch": 3, "at": "q = (1/7, 0, 1/9)", "equivalent_wavevectors": 8, "frequency_cm-1": 31, "speed_km_per_s": 3.9, "lifetime_ps": 96, "percent_of_heat": 3.7}, {"branch": 1, "at": "q = (1/7, 0, 0)", "equivalent_wavevectors": 4, "frequency_cm-1": 10, "speed_km_per_s": 2.3, "lifetime_ps": 470, "percent_of_heat": 3.2}, {"branch": 2, "at": "q = (1/7, 0, 1/9)", "equivalent_wavevectors": 8, "frequency_cm-1": 18, "speed_km_per_s": 2.4, "lifetime_ps": 210, "percent_of_heat": 3.2}, {"branch": 1, "at": "q = (1/7, 0, 1/9)", "equivalent_wavevectors": 8, "frequency_cm-1": 13, "speed_km_per_s": 1.7, "lifetime_ps": 360, "percent_of_heat": 2.9}, {"branch": 3, "at": "q = (0, 0, 1/9)", "equivalent_wavevectors": 2, "frequency_cm-1": 22, "speed_km_per_s": 3.6, "lifetime_ps": 250, "percent_of_heat": 2.8}, {"branch": 2, "at": "q = (1/7, 1/7, 1/9)", "equivalent_wavevectors": 8, "frequency_cm-1": 19, "speed_km_per_s": 2.4, "lifetime_ps": 210, "percent_of_heat": 2.6}, {"branch": 2, "at": "q = (1/7, 0, 0)", "equivalent_wavevectors": 4, "frequency_cm-1": 11, "speed_km_per_s": 2.2, "lifetime_ps": 410, "percent_of_heat": 2.6}], "heat_capacity_weighted_anharmonic_linewidth_percent_of_frequency": 1.0, "cubic_forces_at_classical_thermal_displacements_percent_of_harmonic": 22, "four_phonon_percent_of_heat_carrying_phonons_scattering": 14, "tunnelling_percent_of_conductivity": 1}, "structure": {"cell": {"a": 9.534, "c": 6.04}, "sites": [["Zn", "8g", 0.0953, 0.3108, 0.4849], ["Mn", "2a", 0, 0, 0], ["Te", "8g", 0.1028, 0.7927, 0.7426], ["Se", "2c", 0, 0.5, 0.25]], "relaxed_in": "r²SCAN+rVV10", "starting_structure": "a calculated one, made by putting other elements into a structure from the Materials Project or the Crystallography Open Database and relaxing it with the learned potential PET-OMat"}, "ground_state": {"method": "r²SCAN+rVV10", "program": "dft", "energy_above_hull_meV_per_atom": 38, "magnetic_order": "antiferromagnetic"}, "notes_on_the_results": {"notes": ["The conductivity would be 18% higher without four-phonon scattering, and unchanged in the relaxation-time approximation.", "Our own correction for the longest sound waves, which phono3py's mesh samples poorly, gives 14% of the conductivity.", "By the fitted force constants, the lowest optical mode at Γ is 62 cm⁻¹, moving the atoms mostly perpendicular to c, with 56% of its kinetic energy on Te and 35% on Zn; and the lowest mode of the waves that double the cell, at q = (1/2, 1/2, 0), is 39 cm⁻¹, moving the atoms mostly perpendicular to c, with 45% of its kinetic energy on Te, 40% on Zn and 14% on Se. Under 40 cm⁻¹ the fit can be off by tens of cm⁻¹, and can hide a weak instability. A mode can be low because its atoms are heavy, so these shares needn't show which atom is held most loosely.", "A separate calculation of its harmonic spectrum, by frozen waves, found no imaginary mode at its own wavevectors.", "The remaining notes are on the crystal's structure and ground state.", "The ground state's band edges weren't searched for again with spin–orbit coupling, so its gap with that may be too wide."]}, "run_times": {"this_property": ["Drawing of randomly displaced supercells: 2 s on 4 vCPUs (AMD EPYC).", "r²SCAN+rVV10 single point, 74 runs (spin-polarised): from 29 s (80 atoms, 3 k-points) to 2.5 min (100 atoms, 9 k-points) on 16 vCPUs, summing to 86 min.", "PBEsol+U single point (20 atoms, 16 k-points, spin-polarised): 22 s on 4 vCPUs (AMD EPYC).", "PBEsol+U single point (20 atoms, 72 k-points, spin-polarised): 18 s on 16 vCPUs (AMD EPYC).", "PBEsol+U relaxation (20 atoms, 16 k-points, spin-polarised, 5 steps): 9 s on 16 vCPUs (AMD EPYC).", "PBEsol+U single point with band energies, 2 runs (20 atoms, 72 k-points, spin-polarised): 14 s (bands at 3 k-points) and 31 s (bands at 38 k-points) on 16 vCPUs (AMD EPYC).", "PBEsol+U DFPT permittivity and Born charges with their ground state (20 atoms, 54 k-points, 128-point k-mesh for the density and further k-points of its own for the field's response, spin-polarised): 1.9 min on 32 vCPUs (AMD EPYC).", "phono3py and FourPhonon, phonon Boltzmann transport with three-phonon scattering and randomly sampled four-phonon processes, after a fit of force constants to given forces (10 atoms, 882 three-phonon q-points): 3.1 min on 16 vCPUs (AMD EPYC).", "Together these used 25 vCPU-hours."]}}